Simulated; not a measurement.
{"formula": "CdAmTiSbO7", "space_group": "Imma", "property": "electric field gradients and quadrupole couplings", "method": {"name": "r²SCAN", "program": "dft", "known_error": "In our tests on 74 crystals, none a known magnet or with a U, 83 quadrupole couplings lay typically 10% from the measured ones, but small ones can be far off, and in four salts with nearly degenerate d orbitals Fe's Mössbauer splittings were mostly 1.6 to 3 times too large."}, "notes": ["The gradients are for atoms at rest. Vzz is the tensor's principal value of largest size. A coupling is the size of eQVzz/h, for the isotope's tabulated quadrupole moment Q (Stone, IAEA, INDC(NDS)-0833, 2021). A site's number counts its element's sites in the structure's order.", "Spin–orbit coupling is left out, which can move the gradients at and beside Am and Sb. In our tests it moved some heavy elements' by next to nothing, and Bi's in Bi₂Se₃ by over half.", "The gradients are those of the magnetic state, whose order, uneven filling of the orbitals or slight distortion can give a site a gradient or an asymmetry that the structure's symmetry forbids. Where it makes a site's atoms differ, the largest is given. An NQR line leaves out the hyperfine field of that order, which would split it.", "The remaining notes are on the crystal's structure and ground state.", "Nearly all the compounds of Am from which the hull is built are copies of like elements' compounds, so a missing competing phase is likelier than usual.", "A partly filled 5f shell has several states in r²SCAN, and a calculation can end in one that is up to 0.1 eV per atom above the lowest, with another gap and another ranking of the magnetic orders. In our tests against measurement, r²SCAN bound trivalent americium too weakly, by about 0.8 eV for each Am atom, and tetravalent by 0.4. So it can make americium divalent where it really isn't.", "The ground state's moments on americium are the spins alone, without the orbital moments that spin–orbit coupling brings. In trivalent americium, the usual kind, the orbital moment cancels the spin, so americium may really have no moment.", "r²SCAN puts the filled 5f levels of americium too high and the empty ones too low, so the real gap may be much wider than r²SCAN's, as it was by 1.5 to 2 eV in our tests of three dioxides.", "r²SCAN can choose the wrong magnetic order, or give one to a crystal that really has none."], "caution": "Some of these results are doubtful; see the notes after them.", "structure": {"cell": {"a": 7.22, "b": 7.392, "c": 10.224}, "sites": [["Cd", "4c", 0.25, 0.25, 0.25], ["Am", "4a", 0, 0, 0], ["Ti", "4d", 0.25, 0.25, 0.75], ["Sb", "4b", 0, 0, 0.5], ["O", "4e", 0, 0.25, 0.1296], ["O", "4e", 0, 0.25, 0.423], ["O", "4e", 0, 0.25, 0.8237], ["O", "16j", 0.1998, 0.056, 0.6237]], "relaxed_in": "r²SCAN", "starting_structure": "a guess, made by putting other elements into another crystal's structure, with its cell estimated from like compounds, by learned potentials and a fit to DFT's volumes"}, "values": {"sites": {"Cd": {"Vzz_1e21_V_per_m2": -16.1, "asymmetry": 0.29}, "Am": {"Vzz_1e21_V_per_m2": null}, "Ti": {"Vzz_1e21_V_per_m2": 2.15, "asymmetry": 0.71, "isotope": "49Ti", "quadrupole_coupling_size_MHz": 12.8, "highest_NQR_line_MHz": 2.6}, "Sb": {"Vzz_1e21_V_per_m2": 7.08, "asymmetry": 0.46, "Vzz_axis": "towards a neighbouring O", "isotope": "121Sb", "quadrupole_coupling_size_MHz": 93.0, "highest_NQR_line_MHz": 26.8}, "O1": {"Vzz_1e21_V_per_m2": 3.73, "asymmetry": 0.88, "isotope": "17O", "quadrupole_coupling_size_MHz": 2.31, "highest_NQR_line_MHz": 0.623}, "O2": {"Vzz_1e21_V_per_m2": 8.61, "asymmetry": 0.66, "isotope": "17O", "quadrupole_coupling_size_MHz": 5.33, "highest_NQR_line_MHz": 1.49}, "O3": {"Vzz_1e21_V_per_m2": 1.07, "asymmetry": 0.68, "isotope": "17O", "quadrupole_coupling_size_MHz": 0.659, "highest_NQR_line_MHz": 0.184}, "O4": {"Vzz_1e21_V_per_m2": 7.22, "asymmetry": 0.33, "isotope": "17O", "quadrupole_coupling_size_MHz": 4.47, "highest_NQR_line_MHz": 1.31}}}, "ground_state": {"method": "r²SCAN", "program": "dft", "energy_above_hull_meV_per_atom": 0, "magnetic_order": "ferromagnetic", "kind_of_order_is_decided_in_this_method": false}, "notes_on_the_results": {"notes": ["In 10²¹ V/m², Vzz comes out as −29.9 (asymmetry 0.48) at Am. That isn't given as a value, since the f shell may be partly filled, and this calculation can't be relied on for which of its orbitals are filled.", "By Löwdin's projections, Sb's p orbital along the axis of Vzz holds 0.59 electrons, and the two across it 0.59 each on average. These counts move charge from anions to cations, so they compare only between sites with like neighbours, and to about 0.03 electron. In our tests an imbalance of under 0.2 electron followed the gradient poorly.", "Where the asymmetry is near 1, Vzz's sign and axis say little.", "The remaining notes are on the crystal's structure and ground state.", "The magnetic order is undecided, since the lowest states are too close to rank with confidence.", "The gap depends on the order: in r²SCAN and on the same k-points, another state, with opposed spins and no net moment, has a gap that is 0.07 eV wider."]}, "run_times": {"this_property": ["r²SCAN single point with electric field gradients (22 atoms, 192 k-points, spin-polarised): 52 s on 16 vCPUs (Intel Xeon).", "r²SCAN single point (22 atoms, 192 k-points, spin-polarised): 64 s on 16 vCPUs (Intel Xeon).", "Together these used 31 vCPU-minutes."]}}